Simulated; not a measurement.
{"formula": "WS2", "space_group": "P6_3/mmc", "property": "a dopant's or impurity's charge states, levels and formation energy", "of": {"defect": "V on W's site"}, "series": ["Guests on W's site in WS2 (P6_3/mmc)", "V on W's site in different crystals"], "results": {"r²SCAN+rVV10": {"method": {"name": "r²SCAN+rVV10 supercell at one k-point, searched from several starting structures in PBEsol, corrected for its size, and set against HSE06's band edges, with the energies of the states that are stable or nearly so from a larger supercell of 114 atoms at four k-points", "program": "VASP 6.6.1 for the supercells and the alignment of the band edges, and our DFT code for the host's permittivities, gap in HSE06 and competing phases, with our own scripts for the search, the relaxations and the size correction", "known_error": "As it's run here, against 45 measured levels of 3d metals on a site (19 in Si or Ge), this method was 0.21 eV off on average, or 17% of the gap (101% at worst), and mostly too high, where guessing mid-gap is 24% off. Any that it didn't find in the gap (8) count as at its edge. That missed our pass mark, since it often mistook the change from one guest to another. As it's run here, 30 levels of 3d metals were 0.19 eV from measured ones on average, or 22% of their mean depth, and mostly too high. Any that it didn't find in the gap (1) count as at its edge. The tests of the method as it's run here weren't blind: the calculation, and our rules for which values count, were refined after results on those cases had been seen, though nothing was fitted to them. With earlier builds and no larger supercell, a blind test passed our mark on 28 levels of Ti to Cu, nearly all in tetrahedral semiconductors, whose depths were 0.18 eV from measured ones on average (21% of the mean depth), though both in gaps of over 3.5 eV were 0.8 eV too high. Formation energies were checked only for 8 interstitial 3d metals in Si, and were 0.43 eV (16%) from measured ones on average, and mostly too low.", "formation_energies": "They are VASP's, all lowered by 0.02 eV, which is our DFT code's difference from it on single points at a charge of −1, each with its own elements. That is because VASP's PAW files here are lighter."}, "values": {"host_band_gap_in_HSE06_eV": 1.58, "stable_charges": [0, -1], "transition_levels": [{"charges": "0/-1", "rests_on": "a hydrogen-like model with r²SCAN's band mass", "above_valence_band_eV": 0.09, "below_conduction_band_eV": 1.49, "kind": "shallow acceptor"}], "formation_energy_with_fermi_level_at_valence_band_top_eV": {"0": 0.26, "-1": 0.35}, "formation_energy_with_fermi_level_in_mid_gap_eV": -0.44, "growth_for_these_energies": {"favours_the_defect": "most", "chemical_potentials_from_elements_at_0_K_eV": {"V": -3.09, "W": -2.63}, "in_equilibrium_with": ["solid VS₄ from the Materials Project", "solid V₅S₈ from the Materials Project"]}}, "bader_charges": {"method": "Bader's partition of r²SCAN+rVV10's density in our DFT code, on VASP's structures and spins, in units of e. They are usually much smaller than formal charges.", "by_the_cell's_charge": {"−1": {"guest": 1.44, "atom_that_it_replaces": 1.46, "nearest_neighbours": [{"element": "S", "count": 6, "mean_charge": -0.78, "in_the_perfect_crystal": -0.73}]}}}, "second_code": {"method": "Our DFT code repeated the stable states in r²SCAN+rVV10 as single points on VASP's structures and spins, with its own PAW files and its own energies of the elements. It then searched each for a lower electronic state, with the spin free and the atoms held. The structures, the band edges, any change in a larger supercell and any hydrogen-like estimate are taken from the first calculation, so those aren't checked.", "formation_energy_from_the_elements_in_mid_gap": {"VASP_eV": -0.88, "dft_eV": -0.9, "difference_as_percent": -2.2}, "search_by_charge": {"−1": "It found no state more than 0.05 eV lower."}}}, "HSE06": {"method": {"name": "HSE06 supercell at one k-point, with the atoms relaxed from where r²SCAN+rVV10 left them after a search in PBEsol, and corrected for its size, with r²SCAN+rVV10's changes of energy in a larger supercell of 114 atoms at four k-points", "program": "Our DFT code, after the semilocal runs in VASP 6.6.1, with our own scripts for the search, the relaxations and the size correction", "known_error": "As it's run here, against 45 measured levels of 3d metals on a site (19 in Si or Ge), this method was 0.18 eV off on average, or 16% of the gap (101% at worst), where guessing mid-gap is 24% off. Any that it didn't find in the gap (7) count as at its edge. That missed our pass mark, since it often mistook the change from one guest to another. As it's run here, 30 levels of 3d metals were 0.18 eV from measured ones on average, or 21% of their mean depth. Any that it didn't find in the gap (5) count as at its edge. The tests of the method as it's run here weren't blind: the calculation, and our rules for which values count, were refined after results on those cases had been seen, though nothing was fitted to them."}, "values": {"host_band_gap_eV": 1.59, "stable_charges": [0, -1], "transition_levels": [{"charges": "0/-1", "rests_on": "a hydrogen-like model with r²SCAN's band mass", "above_valence_band_eV": 0.09, "below_conduction_band_eV": 1.5, "kind": "shallow acceptor"}]}}, "DD-RSH-CAM": {"method": {"name": "DD-RSH-CAM supercell at one k-point, with the atoms relaxed from where r²SCAN+rVV10 left them after a search in PBEsol, and corrected for its size, with r²SCAN+rVV10's changes of energy in a larger supercell of 114 atoms at four k-points", "program": "Our DFT code, after the semilocal runs in VASP 6.6.1, with our own scripts for the search, the relaxations and the size correction", "known_error": "As it's run here, against 42 measured levels of 3d metals on a site (19 in Si or Ge), this method was 0.23 eV off on average, or 19% of the gap (89% at worst), where guessing mid-gap is 24% off. Any that it didn't find in the gap (7) count as at its edge. That missed our pass mark, since it often mistook the change from one guest to another. It gave no value for 3 more. As it's run here, 27 levels of 3d metals were 0.44 eV from measured ones on average, or 51% of their mean depth. We count that as a miss. Any that it didn't find in the gap (7) count as at its edge. It gave no value for 3 more, which may be the harder ones. The tests of the method as it's run here weren't blind: the calculation, and our rules for which values count, were refined after results on those cases had been seen, though nothing was fitted to them."}, "values": {"host_band_gap_eV": 1.62, "stable_charges": [0, -1], "transition_levels": [{"charges": "0/-1", "above_valence_band_eV": 0.21, "below_conduction_band_eV": 1.4}], "capture_of_a_carrier": {"charge_before": 0, "captures": "electron", "zero_phonon_line_eV": 1.4, "relaxation_energy_eV": 0.02, "mean_phonon_energy_meV": null, "huang_rhys_factor": null, "classical_barrier_to_nonradiative_capture_eV": null, "emission_peak_if_radiative_eV": 1.39, "emission_width_at_300_K_eV": 0.07}}}}, "agreement": "The functionals r²SCAN+rVV10, HSE06 and DD-RSH-CAM agree that this defect can turn negative (an acceptor level), and that it is stable at a charge of 0 and −1. A level counts here however deep it is, and needn't dope the crystal. The one level that can be compared is (0/−1): r²SCAN+rVV10, HSE06 and DD-RSH-CAM put it 6%, 6% and 13% of the way up their gaps, and differ by 7% of the gap. In r²SCAN+rVV10 and HSE06 it is taken as shallow, with a hydrogen-like model's depth. These results aren't independent: the hybrids start from r²SCAN+rVV10's structures and spins, or from each other's, and try no other charge, and r²SCAN+rVV10 takes HSE06's band edges.", "formation_energy_from_the_elements_in_mid_gap": {"about": "The guest comes from its element at 0 K, and any atom that it replaces returns to its own, so no compound limits their chemical potentials. The Fermi level is in the middle of HSE06's gap, and each method has its own lowest charge there. The elements have r²SCAN's structures and magnetic orders in each method, but for weak moments and moves worth under 0.05 eV, and any change that r²SCAN found in a larger supercell is added in each. Unless it's noted otherwise, the r²SCAN and rev-vdW-DF2 values are VASP's, shifted by our DFT code's difference from it on single points in r²SCAN. The HSE06 value comes from the same code and supercells as its levels, with no dispersion forces. The rev-vdW-DF2 value comes from single points in VASP on r²SCAN's structures and spins, at each charge within 0.5 eV of the lowest in r²SCAN. HSE06's and rev-vdW-DF2's formation energies haven't been checked against measurements. HSE06's value rests on elemental V and W, and a hybrid is poorly suited to a metal with partly filled d bands.", "r²SCAN+rVV10": {"program": "VASP, shifted towards our DFT code", "charge": -1, "energy_eV": -0.9}, "HSE06": {"program": "our DFT code", "charge": -1, "energy_eV": -0.98, "by_charge_with_fermi_level_at_valence_band_top_eV": {"−1": -0.18}}, "rev-vdW-DF2": {"program": "VASP, shifted towards our DFT code", "charge": -1, "energy_eV": -0.82}, "agreement": {"on_the_sign": "they agree", "spread_eV": 0.16, "spread_as_percent_of_the_mean_size": 18}}, "explaining_quantities": {"about": "These are for the first supercell, and the charges that came out stable, except those whose energy is only an estimate. Each functional relaxes from the last one's structure, and stops once it's predicted to gain under 8 meV more (16 in r²SCAN, after its first step), so distances may be a few hundredths of an Å off its own minimum, or still the last one's. One k-point can split bonds that should be equal, by as much as 6% for a soft centre in a narrow gap, and so a splitting of that size doesn't show a real distortion. A guest's move off its site may be false too. Orbitals are Kohn–Sham ones at the supercell's one k-point, which misses the band edges, and count from that functional's own valence-band top with no correction for the cell's charge, so they aren't transition levels. The nearest atoms needn't all be bonded.", "host_band_edges_on_r²SCAN+rVV10's_structure_with_the_mean_potentials_aligned": {"r²SCAN+rVV10": {"valence_band_top_eV": 0.0, "conduction_band_bottom_eV": 1.15}, "HSE06": {"valence_band_top_eV": -0.25, "conduction_band_bottom_eV": 1.33}}, "host_static_permittivity_in_r²SCAN_principal_values": [5.4, 13.3, 13.3], "r²SCAN+rVV10": {"moments_and_shares": "within VASP's atomic spheres", "nearest_atoms_of_the_replaced_atom_Å": {"S": [2.4, 2.4, 2.41, 2.41, 2.41, 2.41]}, "by_charge": {"-1": {"no_atom_moved_in_this_functional": true, "nearest_atoms_Å": {"S": [2.34, 2.34, 2.35, 2.36, 2.36, 2.36]}, "guest_off_its_site_Å": 0.01, "largest_move_of_a_host_atom_Å": 0.06, "the_cell's_moment_μB": 0, "highest_filled_orbital": {"eV": 0.03, "percent_on_the_guest": 14}, "lowest_empty_orbital": {"eV": 1.57, "percent_on_the_guest": 3}}}}, "HSE06": {"moments_and_shares": "Hirshfeld's and Voronoi's, in our DFT code", "nearest_atoms_of_the_replaced_atom_Å": {"S": [2.39, 2.39, 2.4, 2.4, 2.4, 2.4]}, "by_charge": {"-1": {"no_atom_moved_in_this_functional": true, "nearest_atoms_Å": {"S": [2.34, 2.34, 2.35, 2.35, 2.35, 2.35]}, "guest_off_its_site_Å": 0.01, "largest_move_of_a_host_atom_Å": 0.06, "the_cell's_moment_μB": 0, "highest_filled_orbital": {"eV": -0.01, "percent_on_the_guest": 11}, "lowest_empty_orbital": {"eV": 2.02, "percent_on_the_guest": 0}}}}, "DD-RSH-CAM": {"moments_and_shares": "Hirshfeld's and Voronoi's, in our DFT code", "nearest_atoms_of_the_replaced_atom_Å": {"S": [2.39, 2.39, 2.4, 2.4, 2.4, 2.4]}, "by_charge": {"0": {"nearest_atoms_Å": {"S": [2.34, 2.34, 2.35, 2.35, 2.36, 2.36]}, "guest_off_its_site_Å": 0.0, "largest_move_of_a_host_atom_Å": 0.05, "the_cell's_moment_μB": 1, "moment_on_the_guest_μB": 0.9, "highest_filled_orbital": {"eV": -0.41, "percent_on_the_guest": 6}, "lowest_empty_orbital": {"eV": 0.32, "percent_on_the_guest": 7}}, "-1": {"nearest_atoms_Å": {"S": [2.33, 2.33, 2.34, 2.34, 2.35, 2.35]}, "guest_off_its_site_Å": 0.0, "largest_move_of_a_host_atom_Å": 0.06, "the_cell's_moment_μB": 0, "highest_filled_orbital": {"eV": 0.0, "percent_on_the_guest": 11}, "lowest_empty_orbital": {"eV": 2.07, "percent_on_the_guest": 2}}}}}, "structure": {"host": {"relaxed_in": "r²SCAN+rVV10", "relaxed_by": "our DFT code", "cell": {"a": 3.17, "c": 12.494}, "sites": [["W", "2c", "1/3", "2/3", 0.25], ["S", "4f", "1/3", "2/3", 0.6249]], "starting_structure": "a measured one from the Crystallography Open Database"}, "defect_in_r²SCAN+rVV10": {"supercell_vectors_Å": [[9.511, 0.0, 0.0], [4.756, 8.237, 0.0], [0.0, 0.0, 12.494]], "the_16_nearest_atoms_from_the_guest_by_charge_Å": {"-1": [["S", -1.54, -0.89, 1.53], ["S", -1.54, -0.89, -1.53], ["S", 1.56, -0.89, -1.53], ["S", 1.56, -0.89, 1.53], ["S", 0.01, 1.8, 1.53], ["S", 0.01, 1.8, -1.53], ["W", -1.58, 2.75, 0.0], ["W", 1.59, -2.74, 0.0], ["W", -3.17, 0.0, 0.0], ["W", -1.59, -2.74, 0.0], ["W", 3.17, 0.0, 0.0], ["W", 1.58, 2.75, 0.0], ["S", 0.01, -3.65, -1.55], ["S", 0.01, -3.65, 1.55], ["S", -3.16, 1.84, -1.55], ["S", -3.16, 1.84, 1.55]]}}}, "notes": {"on all the methods": ["Charges from +1 to −1 were calculated, in a supercell of 54 atoms whose images lie 9.5 Å apart. There, at one mean-value k-point, away from Γ, VASP relaxed 27 defect structures with PBEsol, and then, with r²SCAN+rVV10, the best at each charge that the defect held. A relaxation stops, often at its first step in the second functional, once it is predicted to gain under 4 meV more in the first or 8 meV in the second (16 after its first step), and that gain is counted. One that runs out of steps may have up to 50 meV left. The size correction (after Kumagai and Oba) uses a static permittivity of 5.4 to 13.3 by axis. That correction takes the crystal as uniform, and served for the search's comparisons of sites, structures and spins in PBEsol and r²SCAN+rVV10, and for relaxation energies. For the formation energies and levels it was then replaced, in each functional and supercell, by a like correction for a Gaussian charge in a stack of dielectric slabs, one for each layer, with 0.8 Å of vacuum between them and the same overall permittivities. That includes a dipole across the nearest gap between layers, whose size was matched to the far atoms' potentials. None of the tests against measurements used the slabs. Of the structures in PBEsol, 12 began from random distortions, at charges of +1, 0 and −1. Where PBEsol left other forms near the best there, the lowest few were relaxed in r²SCAN+rVV10 too. That stage found no clearly lower state that is counted.", "Only the nearest neighbours are listed, so longer bonds may be left out.", "Every value leaves out spin–orbit coupling, which in r²SCAN+rVV10 narrows the host's gap by 0.05 eV (4%).", "The host was relaxed with its symmetry kept. On a coarser k-mesh that both codes took, VASP's gap with the supercell's PAW files differs from our DFT code's in HSE06 by +0.033 eV (+2.1%), and in DD-RSH-CAM by +0.042 eV (+2.6%). The conduction-band bottom is set by our DFT code's gap, so depths below it from VASP's cells would change by as much against VASP's own.", "DD-RSH-CAM's share of exact exchange comes from the electronic permittivity in r²SCAN, and wasn't made self-consistent. Fitted to the screening in the random-phase approximation on r²SCAN's bands, its inverse range is 1.40 Å⁻¹.", "The search can still miss a lower structure. In 91 settled defects of a random sample, twelve further random starting structures at each charge that they held lowered the least energy at some Fermi level by over 0.1 eV in 11, in r²SCAN's first supercell. The median of those falls was 0.4 eV (17% of the gap), and the largest 1.9 eV. Counting unstable charges too, 27 of 424 states fell by over 0.1 eV. This record's values include no such further random structures.", "To scale any error here, 0.1 eV is 6.3% of this crystal's gap in HSE06. The tests and other runs of ours that the methods' notes cite mostly used earlier builds of the programs."], "on r²SCAN+rVV10": ["Aligned by the mean electrostatic potential, HSE06's valence-band top lies 0.25 eV below r²SCAN+rVV10's, and its conduction-band bottom 0.19 eV above r²SCAN+rVV10's, whose gap is 1.15 eV with the supercell's settings. Unless it is said below, a deep level stays put while those edges move, so its depth changes by that edge's shift.", "With r²SCAN+rVV10, VASP also relaxed the states that are stable or nearly so in a larger supercell, of 114 atoms whose images lie 13.8 Å apart, and corrected them likewise. That changed their energies by 0.00 eV at 0 and +0.01 eV at −1. In that cell they and the perfect crystal were last relaxed with four k-points in place of one, which by itself changed their energies by up to 0.01 eV, except that a state with a trapped or a widely spread carrier kept one, and takes that change from a state without it. The results include those changes, while the structures are the first cell's. Any other charge takes the change of the nearest one that was repeated. Counting from the valence-band top, the first cell alone gave (0/−1) shallow, about 0.094 eV from the valence-band top by a hydrogen-like model.", "The level (0/−1) is shallow: no deeper state of its hole was found by a search that began in PBEsol, and a hydrogen-like model with a calculated band mass of 0.67 free-electron masses binds it by roughly 0.094 eV.", "At a charge of −1, it has 6 S at 2.35 Å, where W had 6 S at 2.41 Å.", "Each layer's mean position in its plane was held, since in a supercell one defect can make whole layers slide, as it couldn't in a large crystal. Where V has a partly filled d or f shell, its levels are less sure, since r²SCAN misplaces such a shell.", "With the Fermi level at the valence-band top, the formation energy is 0.77 eV at a charge of +1. By these runs that charge is never stable, and in a larger cell the defect may not keep it.", "With the Fermi level less than 1.23 eV below the conduction-band bottom its energy is below zero, so it would form until it had pushed the Fermi level back.", "The chemical potentials rest on energies at 0 K in r²SCAN+rVV10, by our DFT code, of the elements, the host and any competing phases, each relaxed within its symmetry and searched for lower magnetic states in small cells. Those phases were picked from lists of known and predicted crystals by earlier calculations and learned potentials' estimates, so one may have been missed. Unmeasured cells that seem to be only the host with a little of the guest weren't counted."], "on HSE06": ["Our DFT code then relaxed the perfect cell and three of the defect's structures in HSE06, on the same lattice but without dispersion forces. The perfect cell's atoms moved by up to 0.01 Å, which gained 0.04 eV, and the defect's structures were given the same moves beforehand. The valence-band top and the gap of 1.59 eV are HSE06's by our DFT code for the crystal's own cell, whose atoms were relaxed likewise, but on a k-mesh and with its symmetry kept. That widened the gap by 0.01 eV.", "At each structure's end our DFT code searched for a lower electronic state, with the net spin free. The atoms were held in that search, so it can miss a state that is lower only once they have moved. For the states that count it found none more than 0.03 eV lower.", "With r²SCAN+rVV10, VASP also relaxed the states that are stable or nearly so in a larger supercell, of 114 atoms whose images lie 13.8 Å apart, and corrected them likewise. That changed their energies by 0.00 eV at 0 and +0.01 eV at −1. In that cell they and the perfect crystal were last relaxed with four k-points in place of one, which by itself changed their energies by up to 0.01 eV, except that a state with a trapped or a widely spread carrier kept one, and takes that change from a state without it. HSE06 wasn't run in that cell, and its energies at those charges are given the same changes. Any other charge takes the change of the nearest one that was repeated.", "As the Fermi level rises through the gap, the defect's charge goes from 0 to −1. (0/−1) is shallow: no deeper state of its hole was found, and a hydrogen-like model with a calculated band mass of 0.67 free-electron masses binds it by roughly 0.094 eV. No positive state was found to be stable in the gap (though the crossing (+1/−1) lies only 0.13 eV inside the valence band).", "Counting from the valence-band top, the study from r²SCAN+rVV10's energies, in HSE06's gap of 1.58 eV on r²SCAN's structure, has (0/−1) shallow, about 0.094 eV from the valence-band top by a hydrogen-like model.", "At a charge of −1, it has 6 S at 2.35 Å, where W had 6 S at 2.40 Å.", "The defect's own relaxation in HSE06 gained 0.00 eV at +1, 0.00 eV at 0 and 0.00 eV at −1.", "Each layer's mean position in its plane was held, since in a supercell one defect can make whole layers slide, as it couldn't in a large crystal. Where V has a partly filled d or f shell, its levels are less sure, since its starting structures and spins come from semilocal functionals, and a hybrid too can misplace such a shell.", "A shallow level's depth isn't the hybrid's own, since the model takes the mass and permittivity that the study in r²SCAN used."], "on DD-RSH-CAM": ["Our DFT code then relaxed the perfect cell and three of the defect's structures in DD-RSH-CAM, on the same lattice but without dispersion forces. The perfect cell's atoms moved by up to 0.01 Å, which gained 0.03 eV, and the defect's structures were given the same moves beforehand. The valence-band top and the gap of 1.62 eV are DD-RSH-CAM's by our DFT code for the crystal's own cell, whose atoms were relaxed likewise, but on a k-mesh and with its symmetry kept. That widened the gap by 0.01 eV. DD-RSH-CAM's share of exact exchange falls from 100% at short range to 9% at long range, which is the inverse of the crystal's electronic permittivity, and is half way between at 0.3 Å. Where a band edge is made of d levels whose shell isn't full, DD-RSH-CAM's gap can be far too wide: by 1 to 3 eV in the monoxides from MnO to NiO (Liu et al., 2020, J. Phys.: Condens. Matter 32, 015502). In our tests it is 0.7 eV too wide in TiO₂, whose shell is empty, and in LiCoO₂, whose cobalt has no moment, it is 6.5 eV where HSE06 gives 4.2.", "At each structure's end our DFT code searched for a lower electronic state, with the net spin free. The atoms were held in that search, so it can miss a state that is lower only once they have moved. For the states that count it found none more than 0.03 eV lower.", "With r²SCAN+rVV10, VASP also relaxed the states that are stable or nearly so in a larger supercell, of 114 atoms whose images lie 13.8 Å apart, and corrected them likewise. That changed their energies by 0.00 eV at 0 and +0.01 eV at −1. In that cell they and the perfect crystal were last relaxed with four k-points in place of one, which by itself changed their energies by up to 0.01 eV, except that a state with a trapped or a widely spread carrier kept one, and takes that change from a state without it. DD-RSH-CAM wasn't run in that cell, and its energies at those charges are given the same changes. Any other charge takes the change of the nearest one that was repeated.", "As the Fermi level rises through the gap, the defect's charge goes from 0 to −1. (0/−1) lies 0.21 eV above the valence-band top and 1.40 eV below the conduction-band bottom. No positive state was found to be stable in the gap (though the crossing (+1/0) lies only 0.33 eV inside the valence band).", "Counting from the valence-band top, the study from r²SCAN+rVV10's energies, in HSE06's gap of 1.6 eV, has (0/−1) shallow, about 0.094 eV from the valence-band top by a hydrogen-like model.", "At a charge of 0, with one unpaired electron and 70% of the atoms' spin on one V, it has 6 S at 2.35 Å, where W had 6 S at 2.40 Å. At a charge of −1, it has 6 S at 2.34 Å, where W had 6 S at 2.40 Å.", "The defect's own relaxation in DD-RSH-CAM gained 0.01 eV at +1, 0.01 eV at 0 and 0.01 eV at −1.", "At a charge of 0 the defect can capture an electron from the conduction-band bottom, which frees 1.40 eV. The atoms then move, by 0.4 amu^½ Å in mass-weighted distance, and give 0.02 eV to phonons, so the emission peaks at 1.39 eV. They relax too little within the cell for the phonons' energy to be told from noise, but by a classical estimate the band is 0.07 eV wide at half its height at 300 K. As it came, that energy is 44 meV, for a Huang–Rhys factor of 0.4, which is only for information. The two states' parabolas cross 25.4 eV up, which is the classical barrier to capture without light. Any error in DD-RSH-CAM's gap passes into these energies. This isn't the light of a transition within V's own d or f shells, which wasn't calculated. With so little relaxation the barrier can't be told from noise either. This hybrid's light, as it's calculated here, wasn't checked against measurement. This capture's relaxation rests on one k-point in the first supercell, and has no usable check on more. ", "Each layer's mean position in its plane was held, since in a supercell one defect can make whole layers slide, as it couldn't in a large crystal. Where V has a partly filled d or f shell, its levels are less sure, since its starting structures and spins come from semilocal functionals, and a hybrid too can misplace such a shell."]}, "run_times": ["HSE06 single point, with a search for lower states, in our DFT code (54 atoms): 12 s on one H200.", "HSE06 relaxation, with a search for lower states, in our DFT code, 4 runs (54 atoms): 12 to 17 s each on one H200.", "HSE06 band edges of the host in our DFT code, 2 runs (6 atoms): 8 to 13 s each on 16 vCPUs (Intel Xeon).", "HSE06 relaxation of the host's own cell in our DFT code (6 atoms): 15 s on 8 vCPUs (AMD EPYC).", "DD-RSH-CAM single point, with a search for lower states, in our DFT code, 2 runs (54 atoms): 17 to 34 s each on one H200.", "DD-RSH-CAM relaxation, with a search for lower states, in our DFT code, 4 runs (54 atoms): 12 to 35 s each on one H200.", "DD-RSH-CAM band edges of the host in our DFT code, 2 runs (6 atoms): 8 to 11 s each on 16 vCPUs (Intel Xeon).", "DD-RSH-CAM relaxation of the host's own cell in our DFT code (6 atoms): 13 s on 8 vCPUs (AMD EPYC).", "HSE06 single point of a reference in our DFT code, 2 runs (1 atoms): 14 to 29 s each on 8 vCPUs (AMD EPYC, Intel Xeon).", "r²SCAN+rVV10 single point, with a search for lower states, in our DFT code, 2 runs (54 atoms): 77 to 122 s each on 8 vCPUs (Intel Xeon).", "r²SCAN+rVV10 single point of a reference in our DFT code, 2 runs (1 atoms): 3 to 9 s each on 8 vCPUs (AMD EPYC, Intel Xeon)."]}